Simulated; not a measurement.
{"formula": "LiEuP3O9", "space_group": "P-1", "property": "refractive index and optical absorption", "method": {"name": "r²SCAN by independent particles, moved to HSE06's gap, without excitons, local fields, phonons or spin–orbit coupling", "program": "dft", "known_error": "We have no test on magnets, and in our tests on 54 other crystals with direct gaps over 1.2 eV, it missed the refractive index measured below the gap by 3% on average."}, "notes": ["The onsets share the error of HSE06's gap. In our tests on three rock-salt chalcogenides of divalent europium, HSE06's gap was 1 to 1.5 eV narrower than the measured one, and we have no test on its other compounds.", "The remaining notes are on the crystal's structure and ground state.", "r²SCAN can make the volume of a compound of divalent Eu 5% too small.", "r²SCAN puts europium's filled 4f states too high, so the real gap may be much wider than r²SCAN's.", "r²SCAN can choose the wrong magnetic order, or give one to a crystal that really has none."], "caution": "Some of these results are doubtful; see the notes after them.", "structure": {"cell": {"a": 6.779, "b": 7.193, "c": 7.378, "alpha": 83.43, "beta": 80.38, "gamma": 81.52}, "sites": [["Li", "2i", 0.0337, 0.1747, 0.1738], ["Eu", "2i", 0.4846, 0.7713, 0.849], ["P", "2i", 0.0883, 0.6144, 0.2168], ["P", "2i", 0.2712, 0.8445, 0.4421], ["P", "2i", 0.3496, 0.2852, 0.7668], ["O", "2i", 0.1244, 0.7491, 0.0492], ["O", "2i", 0.1456, 0.3555, 0.6903], ["O", "2i", 0.1499, 0.4085, 0.2039], ["O", "2i", 0.1817, 0.6711, 0.3852], ["O", "2i", 0.2085, 0.8559, 0.644], ["O", "2i", 0.2435, 0.0141, 0.3089], ["O", "2i", 0.3342, 0.1145, 0.9023], ["O", "2i", 0.4327, 0.4399, 0.8357], ["O", "2i", 0.4882, 0.2311, 0.5753]], "relaxed_in": "r²SCAN", "starting_structure": "a guess, made by putting other elements into another crystal's structure, and relaxing or resizing it with learned potentials"}, "values": {"refractive_index_at_long_wavelengths": 1.6, "electronic_permittivity": 2.57, "refractive_index_at_589_nm": 1.62, "refractive_index_at_589_nm_by_polarisation": {"at 30° from a": 1.6, "at 43° from c": 1.62, "at 45° from b": 1.64}, "birefringence_at_long_wavelengths": 0.033, "birefringence_at_589_nm": 0.034, "abbe_number": 58, "onset_of_direct_absorption_at_1_per_μm_eV": 4.47, "onset_above_band_gap_eV": 1.37, "onset_of_direct_absorption_at_10_per_μm_eV": 10.31, "direct_absorption_at_589_nm_per_μm": 0, "efficiency_of_an_ideal_solar_cell_0.5_μm_thick_by_direct_absorption_percent": 0.3}, "ground_state": {"method": "r²SCAN", "program": "dft", "energy_above_hull_meV_per_atom": 21, "magnetic_order": "ferromagnetic", "kind_of_order_is_decided_in_this_method": false}, "notes_on_the_results": {"notes": ["Every transition is moved up by 2.25 eV, which makes the least direct gap 3.10 eV, as in HSE06. That is also its band gap.", "The transition across r²SCAN's least direct gap, at Γ, is forbidden or nearly so: its Kane energy 2|p|²/m is under 0.01 eV. No transition at that point up to 3.0 eV higher has a mean Kane energy of 1 eV.", "Direct absorption that is under 1 per μm, but can still matter in a thick piece, begins at the least direct gap of 3.10 eV.", "Some polarisation reaches 1 per μm at 4.40 eV, and at 4.54 eV all of them do, a spread of 0.14 eV. The first polarisation lies at 26° from c and the last at 9° from a, 85° apart.", "Up to 10 eV, the mean ε₂, smoothed by 0.1 eV, has a peak of 0.49 at 5.4 eV.", "Sunlight (AM1.5G) offers 1.4 mA/cm² above the band gap of 3.10 eV, of which a film 500 nm thick on a mirror, with no reflection at its front, absorbs 0.1. With only the radiative loss of a perfect absorber with that gap, a film's efficiency would be 0.3%. That is as uncertain as the absorption near the edge.", "The shift exceeds the gap that it corrects, so the strength of the absorption near the edge is uncertain. Where that absorption is strong, the index is uncertain too, even at long wavelengths. In a magnet one shift for all transitions is crude, and those within an ion's own shell, which colour many such crystals, are missing. r²SCAN misplaces the f levels of Eu, so the transitions from or to them are unreliable.", "The remaining notes are on the crystal's structure and ground state.", "Going by its formulas, the lowest mixture of competing phases holds more trivalent Eu than the crystal does. r²SCAN binds that ion too weakly, and so puts the crystal too low against that mixture.", "The magnetic order is undecided, since the lowest states are too close to rank with confidence.", "The gap depends on the order: in r²SCAN and on the same k-points, another state, with opposed spins and no net moment, has a gap that is 0.07 eV wider."]}, "run_times": {"this_property": ["HSE06 single point with band energies (28 atoms, 3×3×3 k-mesh, bands at 9 k-points, spin-polarised): 4.3 min on 16 vCPUs (Intel Xeon).", "r²SCAN single point with independent-particle optics (28 atoms, 128 k-points, 198 bands, k·p interpolation between the k-points, spin-polarised): 2.7 min on 16 vCPUs (Intel Xeon).", "r²SCAN single point with independent-particle optics (28 atoms, 128 k-points, 1 k-point for the optics, 60 empty bands, spin-polarised): 95 s on 16 vCPUs (Intel Xeon).", "Together these used 2.3 vCPU-hours."]}}